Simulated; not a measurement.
{"formula": "GdTi2O5", "space_group": "Pbam", "property": "electronic permittivity and Born charges", "method": {"name": "HSE06 perturbation theory, with the ions held, on the structure from r²SCAN+U (U = 1.4 eV on Ti), in its magnetic order and averaged over that order's domains", "program": "dft", "known_error": "In our tests of HSE06 on 15 magnetic insulators, beside four in which it gave no value or didn't finish, the electronic permittivity was typically 6% from the measured one, and no crystal's mean error was much over 10%, except in two compounds of Eu, whose values were 20 and 51% too high."}, "notes": ["The indices and the reflectance, at normal incidence, hold well below the gap and above the vibrations, and the polarisability is by Clausius and Mossotti's relation. A single permittivity is a mean over directions, and the single index and the reflectance follow from the mean electronic permittivity. The principal indices are listed lowest first, and the birefringence is their spread.", "Tensors have x along a and y in the plane of a and b, and a Born tensor is that of the atom at its site's listed position, with a row for each direction of the field. An element's sites are numbered in the structure's order.", "The structure's stability wasn't tested in HSE06.", "The remaining notes are on the crystal's structure and ground state.", "In our tests on oxides, the gap in r²SCAN with a U missed measured ones by 0.5 eV on average, and was about as often too wide as too narrow.", "r²SCAN+U can choose the wrong magnetic order, or give one to a crystal that really has none."], "caution": "Some of these results are doubtful; see the notes after them.", "values": {"electronic_permittivity": 4.95, "refractive_index": 2.23, "principal_refractive_indices": [2.199, 2.22, 2.255], "birefringence": 0.056, "reflectance_below_the_gap": 0.144, "electronic_polarisability_Å3_per_formula_unit": 13.0, "electronic_permittivity_tensor": [[4.93, 0, 0], [0, 4.84, 0], [0, 0, 5.09]], "born_charges_e": [{"site": "Gd", "mean": 4.09, "tensor": [[4.14, 0.44, 0], [-0.21, 4.22, 0], [0, 0, 3.91]]}, {"site": "Ti1", "mean": 3.74, "tensor": [[3.22, -0.63, 0], [-0.75, 4.57, 0], [0, 0, 3.43]]}, {"site": "Ti2", "mean": 4.57, "tensor": [[4.12, 0.05, 0], [0.14, 4.94, 0], [0, 0, 4.64]]}, {"site": "O1", "mean": -2.48, "tensor": [[-1.95, -0.84, 0], [-0.49, -2.69, 0], [0, 0, -2.8]]}, {"site": "O2", "mean": -2.58, "tensor": [[-2.17, 0.17, 0], [0.29, -2.94, 0], [0, 0, -2.61]]}, {"site": "O3", "mean": -2.04, "tensor": [[-3.44, -0.77, 0], [-0.82, -1.38, 0], [0, 0, -1.31]]}, {"site": "O4", "mean": -2.65, "tensor": [[-1.96, 0.55, -0.11], [0.44, -3.36, 0.94], [0.05, 0.88, -2.63]]}]}, "structure": {"cell": {"a": 7.611, "b": 8.592, "c": 5.857}, "sites": [["Gd", "4g", 0.1439, 0.331, 0], ["Ti", "4e", 0, 0, 0.2474], ["Ti", "4h", 0.1161, 0.6456, 0.5], ["O", "4f", 0, 0.5, 0.2822], ["O", "4g", 0.1732, 0.0593, 0], ["O", "4h", 0.1633, 0.087, 0.5], ["O", "8i", 0.1088, 0.7905, 0.2501]], "relaxed_in": "r²SCAN+U (U = 1.4 eV on Ti)", "starting_structure": "a guess, made by putting other elements into another crystal's structure, and relaxing or resizing it with learned potentials"}, "ground_state": {"method": "r²SCAN+U", "program": "dft", "energy_above_hull_meV_per_atom": 0, "magnetic_order": "antiferromagnetic", "kind_of_order_is_decided_in_this_method": false}, "notes_on_the_results": {"notes": ["Where the gap without exact exchange is narrow or closed, as it is here, HSE06's electronic permittivity can be far off.", "The remaining notes are on the crystal's structure and ground state.", "The magnetic order is undecided, since the lowest states are too close to rank with confidence."]}, "run_times": {"this_property": ["HSE06 single point (32 atoms, 24 k-points, spin-polarised): 27 min on 16 vCPUs (Intel Xeon).", "HSE06 DFPT permittivity and Born charges with their ground state (32 atoms, 24 k-points, further k-points of its own for the field's response, spin-polarised): 18 min on 32 vCPUs (AMD EPYC).", "Together these used 17 vCPU-hours."]}}